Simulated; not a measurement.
{"formula": "PdIrSe4", "space_group": "P2/m", "property": "Bader charges", "method": {"name": "r²SCAN+rVV10, with Bader's analysis of the density", "program": "our DFT code", "known_error": "In our tests on over 100 crystals, our DFT code's and VASP's mean charges of an element differed by 0.01 e in the median, and by about 0.3 e at most, in perchlorates, where our DFT code's match a calculation with all the electrons."}, "notes": ["A Bader charge is not an oxidation state: in a salt it's usually smaller, and in an alloy it also counts how the atoms share the space.", "Our own script averages the atoms' charges, and gives any maximum of the density on a bond between two like atoms of a non-metal or metalloid to those atoms.", "Electrons between the atoms, as in an electride, count as an atom's unless the density has a maximum there.", "The values leave out spin–orbit coupling."], "structure": {"cell": {"a": 4.973, "b": 3.723, "c": 6.447, "beta": 92.32}, "sites": [["Pd", "1a", 0, 0, 0], ["Ir", "1f", 0, 0.5, 0.5], ["Se", "2m", 0.2661, 0, 0.3563], ["Se", "2n", 0.2516, 0.5, 0.8377]], "relaxed_in": "r²SCAN+rVV10", "starting_structure": "a calculated one from the Alexandria database"}, "values": {"mean_charges_e": {"Pd": 0.26, "Ir": 0.25, "Se": -0.13}, "mean_basin_volumes_Å3": {"Pd": 16.0, "Ir": 17.2, "Se": 21.5}}, "ground_state": {"method": "r²SCAN+rVV10", "program": "our DFT code", "energy_above_hull_meV_per_atom": 15, "magnetic_order": "none"}, "run_times": {"this_property": ["Our DFT code, r²SCAN+rVV10 single point with Bader charges (6 atoms, 720 k-points): 13 s on 16 vCPUs (AMD EPYC)."]}}